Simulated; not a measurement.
{"formula": "K3Mo(PO4)2", "space_group": "P-3m1", "property": "magnetic ground state among collinear orders", "method": {"name": "r²SCAN+U (U = 2.7 eV on Mo)", "program": "dft", "known_error": "On oxides and halides with a U in our tests, it told rightly whether a magnet has a net moment or is an antiferromagnet in 158 of 184, missed measured ordered moments by 0.3 μB on average, and gave an order to 10 of 11 that really have none. Its competing phases and elements may have used any of our builds. Put on one zero, their energies agreed within 0.13 meV per atom in nine of ten, but about one magnetic run in fifty ended in another state."}, "notes": ["The moments are spins alone, and a site's is that within a sphere whose radius is about 0.4 of its atom's shortest bond. That holds only a third to three quarters of a 4d or 5d ion's spin.", "The gap in r²SCAN+U may be too narrow, but a U on Mo or W can also open a gap in a crystal that is really a metal."], "caution": "Some of these results are doubtful; see the notes after them.", "values": {"magnetic_order": "antiferromagnetic", "kind_of_order_is_decided_in_this_method": true, "net_moment_μB_per_formula_unit": 0.0, "site_moments_μB": {"Mo": [1.77, -1.77]}, "list_of_orders": [{"order": "the ground state's order (spins opposed in 2/3 of the Mo–Mo pairs at 5.50 Å and all at 7.50 Å)", "energy_meV_per_magnetic_atom": -12.9}, {"order": "spins opposed in 2/3 of the Mo–Mo pairs at 5.50 Å and none at 7.50 Å", "energy_meV_per_magnetic_atom": -12.9}, {"order": "spins opposed in none of the Mo–Mo pairs at 5.50 Å and all at 7.50 Å", "energy_meV_per_magnetic_atom": 0.0}, {"order": "parallel spins", "energy_meV_per_magnetic_atom": 0}]}, "structure": {"cell": {"a": 5.499, "c": 7.501}, "sites": [["K", "1a", 0, 0, 0], ["K", "2d", "1/3", "2/3", 0.2779], ["Mo", "1b", 0, 0, 0.5], ["P", "2d", "1/3", "2/3", 0.7372], ["O", "2d", "1/3", "2/3", 0.9374], ["O", "6i", 0.1803, 0.8197, 0.6659]], "relaxed_in": "r²SCAN+U (U = 2.7 eV on Mo)", "starting_structure": "a calculated one from the Alexandria database"}, "ground_state": {"method": "r²SCAN+U", "program": "dft", "energy_above_hull_meV_per_atom": 0}, "notes_on_the_results": {"notes": ["By their coarse meshes of k-points, the list's energies can be several meV off.", "Spins are opposed in 2/3 of the Mo–Mo pairs at 5.50 Å and in all at 7.50 Å. The spins form alternating (011) layers, 4.0 Å apart.", "This is the lowest state found from five collinear starts. The list's distances and energies, per Mo, are from rougher runs with fewer k-points, on the structure relaxed from parallel spins. With the full k-points, and relaxed only where that promised a gain, this state lies 12.9 meV per Mo below parallel spins. Relaxing this order promised next to no gain, so its structure is the one to which the parallel start relaxed. The list leaves out the state without moments, which lies at +2674.", "By our own fit to the orders' energies, the Mo–Mo pairs at 5.50 Å favour opposed spins, yet this order has 1/3 of them parallel. So a non-collinear order, which this search leaves out, is likely to be lower."]}}